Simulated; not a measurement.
{"formula": "La6SbAs2S3", "space_group": "C2/m", "property": "optical response and colour of a metal", "method": {"name": "r²SCAN+rVV10", "program": "dft", "known_error": "In our tests on 21 metals, its reflectance near 633 nm missed the measured one by 4 percentage points in the median, but by 19 to 28 in copper, TiN and AuAl₂, and in an earlier test by 38 in VN."}, "notes": ["The spectrum is that of independent particles, without local fields or spin–orbit coupling. The free electrons' damping isn't calculated, but taken as 0.1 eV. The transitions between bands are smeared by 0.1 eV, and their lifetimes, which would smooth peaks and dips, are left out.", "A reflectance is a flat surface's at normal incidence, and the colour is that of its mirror reflection in daylight. They and ε are means over polarisations. The film is free-standing and has that mean ε, and the sunlight is AM1.5G. The sphere is far smaller than the wavelength, and a value for a range is a mean over photon energy.", "r²SCAN+rVV10 misplaces the f levels of La, so the transitions from or to them are unreliable.", "The lowest plasmon is taken as the first energy at which ε₁ rises through zero with an ε₂ under 2, or under 5 if that zero is sharp. The strongest peak of energy loss can lie far higher."], "values": {"unscreened_plasma_energy_of_free_electrons_eV": 3.56, "least_unscreened_plasma_energy_over_polarisations_eV": 3.34, "polarisation_of_plasmon_and_onset": "in the direction in which the crystal conducts best", "lowest_plasmon_eV": 1.42, "interband_onset_eV": null, "width_of_clear_window_above_plasmon_eV": 0.3, "reflectance_percent": {"450 nm": 29, "550 nm": 27, "633 nm": 22, "650 nm": 21}, "permittivity_at_633_nm": {"ε1": 6.4, "ε2": 3.0}, "interband_ε2": {"0.5 eV": 14, "0.75 eV": 3.9, "1 eV": 1.8, "1.25 eV": 1.0, "1.5 eV": 0.81, "2 eV": 3.1, "3 eV": 6.1, "5 eV": 6.7}, "colour_CIELAB": {"L*": 58, "a*": -4, "b*": -4, "C*": 6}, "sunlight_absorbed_by_an_opaque_piece_percent": 60, "daylight_through_a_10_nm_film_percent": 59, "width_of_hyperbolic_range_eV": 0.0, "absorption_of_a_small_sphere_in_water_um2_per_um3": {"400 to 700 nm": 11, "700 to 1350 nm": 20}, "mean_interband_ε2_from_800_to_2500_nm": 3.0}, "structure": {"cell": {"a": 18.707, "b": 4.314, "c": 8.59, "beta": 102.56}, "sites": [["La", "4i", 0.1667, 0, 0.5839], ["La", "4i", 0.172, 0, 0.0861], ["La", "4i", 0.5001, 0, 0.2652], ["Sb", "2a", 0, 0, 0], ["As", "4i", 0.3326, 0, 0.6659], ["S", "2c", 0, 0, 0.5], ["S", "4i", 0.3344, 0, 0.1678]], "relaxed_in": "r²SCAN+rVV10", "starting_structure": "a calculated one from the Alexandria database"}, "ground_state": {"method": "r²SCAN+rVV10", "program": "dft", "energy_above_hull_meV_per_atom": 25, "magnetic_order": "none"}, "notes_on_the_results": {"notes": ["The free electrons' plasma energy is 3.56 eV (3.9 at 22° from a, 3.4 along b and 3.3 at 35° from c). The plasmon is given for light polarised in the direction in which the crystal conducts best. With the transitions between bands, the lowest plasmon lies at 1.42 eV, where that polarisation's ε₁ rises through zero and ε₂, with the free electrons' part, is 1.2.", "Up to 8 eV, the mean ε₂ of the transitions between bands has a local peak of 8.1 at 6.2 eV. For light polarised in the direction in which the crystal conducts best, the ε₂ of the transitions between bands is already over 1 at 0.3 eV, the lowest energy that is looked at, so no onset is given. But it falls under 1 higher up. Counting only energies below 5 eV, it stays there longest from 1.08 eV, and that stretch ends at 1.73 eV. It stays under 1 from the plasmon up to 1.73 eV, which is a clear window of 0.30 eV.", "At 633 nm, depending on the polarisation, the reflectance runs from 21 to 23%, a contrast of 2 points.", "Between 0.5 and 5 eV, a small sphere of it in water absorbs with its most prominent peak at 1.25 eV, where its cross-section for each volume is 79 μm² per μm³ and ε is −3.2 + 1.5i. The sphere's plasmon needs ε₁ near −3.5 and a small ε₂.", "From 6.59 eV to 7.06 eV, ε₁ is negative for one polarisation and positive for another. But to count as hyperbolic it has to be larger in size than ε₂ in both, and no such range is 0.05 eV wide. Within that stretch it comes nearest at 6.94 eV, where ε is −0.82 + 7.4i along b and 0.85 + 7.5i at 34° from c."]}, "run_times": {"this_property": ["r²SCAN+rVV10 single point with independent-particle optics (12 atoms, 200 k-points, 100-point k-mesh for the optics, 230 bands, k·p interpolation between the k-points): 1.8 min on 16 vCPUs (AMD EPYC)."]}}